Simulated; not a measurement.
{"formula": "CuMg14CoO16", "space_group": "Pmmm", "property": "altermagnetism and spin splitting", "method": {"name": "r²SCAN+U (U = 2.3 eV on Co)", "program": "dft", "known_error": "Its classing of a given order agreed with a second analysis for all 137 antiferromagnets in our tests, so it is as sure as the calculated order and structure."}, "notes": ["In the calculated order, spins are opposed in all of the Co–Co pairs at 4.20 Å and in all of the Cu–Cu pairs at 4.20 Å. The real crystal's pattern can be another.", "The remaining notes are on the crystal's structure and ground state.", "r²SCAN binds monovalent Cu in oxides too weakly against divalent Cu and the metal, by about 0.1 eV for each Cu atom in our test against measurement. So it makes Cu₂O unstable against CuO and Cu, though the real one is stable.", "r²SCAN+U can choose the wrong magnetic order, or give one to a crystal that really has none.", "With a U, an order of the d orbitals can distort a crystal far more than it really does."], "caution": "The crystal's structure or ground state is in some doubt; see the notes after the results.", "structure": {"cell": {"a": 4.202, "b": 8.358, "c": 8.5}, "sites": [["Cu", "1a", 0, 0, 0], ["Mg", "1c", 0, 0, 0.5], ["Mg", "1e", 0, 0.5, 0], ["Mg", "2o", 0.5, 0.2477, 0], ["Mg", "2p", 0.5, 0.2498, 0.5], ["Mg", "2s", 0.5, 0, 0.2513], ["Mg", "2t", 0.5, 0.5, 0.2499], ["Mg", "4u", 0, 0.2479, 0.2511], ["Co", "1g", 0, 0.5, 0.5], ["O", "1b", 0.5, 0, 0], ["O", "1d", 0.5, 0, 0.5], ["O", "1f", 0.5, 0.5, 0], ["O", "1h", 0.5, 0.5, 0.5], ["O", "2m", 0, 0.2439, 0], ["O", "2n", 0, 0.2501, 0.5], ["O", "2q", 0, 0, 0.2606], ["O", "2r", 0, 0.5, 0.2437], ["O", "4v", 0.5, 0.2502, 0.2495]], "relaxed_in": "r²SCAN+U (U = 2.3 eV on Co)", "starting_structure": "a calculated one from the Materials Project"}, "values": {"is_altermagnet": false, "largest_spin_moment_within_a_sphere_μB": 2.58}, "ground_state": {"method": "r²SCAN+U", "program": "dft", "energy_above_hull_meV_per_atom": 17, "magnetic_order": "antiferromagnetic"}, "notes_on_the_results": {"notes": ["It isn't an altermagnet, since a translation takes one spin's atoms to the other's, which makes the two spins' bands the same at every k-point. None of the orders that were searched is one.", "The remaining notes are on the crystal's structure and ground state.", "The crystal's relaxation began in space group P4/mmm with 32 atoms in the primitive cell, and didn't keep that symmetry.", "Against the structure on which the magnetic orders were first compared, the lowest one's relaxation strains the crystal by up to 1.0% and shifts atoms by up to 0.07 Å.", "The crystal has moments on Cu, which has no U, and in our tests on such compounds the gap in r²SCAN+U was typically a third of HSE06's."]}}